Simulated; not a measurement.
{"formula": "Pd6BP", "space_group": "P-31c", "property": "band gap", "method": {"name": "HSE06, without phonons or spin–orbit coupling", "program": "dft", "known_error": "In our tests HSE06 closed several narrow gaps, of up to 0.3 eV, and an optical one of 0.75 eV. A zero can also be false where the real crystal has a lower symmetry."}, "values": {"band_gap_eV": 0.0}, "structure": {"cell": {"a": 5.262, "c": 9.622}, "sites": [["Pd", "12i", 0.0356, 0.3462, 0.6206], ["B", "2b", 0, 0, 0], ["P", "2c", "1/3", "2/3", 0.25]], "relaxed_in": "r²SCAN", "starting_structure": "a calculated one from the Alexandria database"}, "ground_state": {"method": "r²SCAN", "program": "dft", "energy_above_hull_meV_per_atom": 35, "band_gap_eV": 0.0, "magnetic_order": "none"}, "run_times": {"this_property": ["HSE06 single point with band energies (16 atoms, 75 k-points, bands at 10 k-points): 55 s on 16 vCPUs (Intel Xeon)."]}}